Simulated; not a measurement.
{"formula": "Mg5Se4S", "space_group": "Immm", "property": "doping limits", "method": {"name": "r²SCAN supercells of the charged native defects, at one k-point, corrected for their size, and set against HSE06's band edges", "program": "VASP 6.6.1, with our DFT code for the band edges and the permittivity, and pydefect 0.10.1 for the correction", "known_error": "Where two crystals' limits differed by 0.75 eV or more, the one with the lower value had reached the higher measured carrier density in 26 of 26 p-type pairs, mostly against three oxides, and 36 of 47 n-type ones, and in wide gaps the limits can be too hopeful by 0.7 eV or more."}, "notes": ["The limits are from vacancies of Mg, Se and S; interstitial Mg, Se and S; the antisites S on Mg, Se on Mg, Mg on S and Mg on Se. Net charges are in brackets, with any spin. With its electrons paired, each is taken at its usual charges, or, if it has none, at growing charges of both signs, up to one that is too great for it, and beyond 4 only as far as its ions' full charges lead. Unpaired electrons are tried where one of those states has a level for them. A listed state needn't be the defect's stable one anywhere in the gap, and at a high charge may include carriers that the host traps beside it. The supercell has 60 atoms, and its images lie 11.5 Å apart. There, at one mean-value k-point, away from Γ, VASP relaxed 112 defect structures with PBEsol, and then, with r²SCAN, each defect's best at each charge that it held. A relaxation stops, often at its first step in the second functional, once it is predicted to gain under 4 meV more in the first or 8 meV in the second, and that gain is counted. One that runs out of steps may have up to 50 meV left. The size correction (after Kumagai and Oba) uses a static permittivity of 16.7 to 18.6 by axis.", "A limit is the Fermi level at which the first of these native defects costs nothing, and says nothing of whether a dopant dissolves or is shallow.", "The remaining notes are on the crystal's structure and ground state.", "The gap in r²SCAN is typically 20 to 30% too narrow, by our tests."], "caution": "Some of these results are doubtful; see the notes after them.", "values": {"host_band_gap_eV": 2.69, "p_type_limit_above_valence_band_eV": -0.09, "n_type_limit_below_conduction_band_eV": -0.18, "growth_for_these_limits": "the best for each doping"}, "structure": {"cell": {"a": 3.83, "b": 5.422, "c": 19.167}, "sites": [["Mg", "2a", 0, 0, 0], ["Mg", "4i", 0, 0, 0.2016], ["Mg", "4i", 0, 0, 0.4055], ["Se", "4j", 0.5, 0, 0.0991], ["Se", "4j", 0.5, 0, 0.302], ["S", "2d", 0.5, 0, 0.5]], "relaxed_in": "r²SCAN", "starting_structure": "a calculated one from the Alexandria database"}, "ground_state": {"method": "r²SCAN", "program": "our DFT code", "energy_above_hull_meV_per_atom": 17, "magnetic_order": "none"}, "notes_on_the_results": {"notes": ["Aligned by the mean electrostatic potential, HSE06's valence-band top lies 0.33 eV below r²SCAN's, and its conduction-band bottom 0.10 eV below r²SCAN's, whose gap is 2.47 eV with the supercell's settings. The chemical potentials are bounded by the crystal's competing phases, calculated in our DFT code with r²SCAN at 0 K. Any lower form of its own formula is ignored. These energies put the crystal 17 meV per atom above its competing phases of other formulas, which is within the functional's error, so it is taken as level with them, which narrows the chemical potentials' range or fixes them.", "p-type limit: −0.09 eV, counted from the valence-band top into the gap, and so inside the band. Only with the Fermi level there would the S vacancy (2+) and Se on Mg (2+) cost nothing. In a gap this wide, the error in that edge leaves it open whether p-type doping is hindered. This is with chemical potentials, counted from the elements at 0 K, of −2.82 eV for Mg, −0.12 eV for Se and −0.53 eV for S, in equilibrium with solid MgS from the Materials Project and solid MgSe from the Materials Project.", "In that growth, with the Fermi level at the valence-band top, the formation energies, in the order in which the donors would pin it, are 0.18 eV for the S vacancy (2+), 0.18 eV for Se on Mg (2+), 0.23 eV for the Se vacancy (2+), 1.33 eV for S on Mg (2+), 1.54 eV for interstitial Mg (2+), 3.16 eV for Mg on Se (4+), 3.22 eV for Mg on S (4+), 3.54 eV for Mg on S (3+, spin 1/2), 3.60 eV for Mg on Se (3+, spin 1/2), 1.30 eV for Se on Mg (+, spin 1/2), 2.08 eV for S on Mg (+, spin 1/2), 2.15 eV for the S vacancy (+, spin 1/2), 2.23 eV for the Se vacancy (+, spin 1/2), 4.71 eV for Mg on S (2+), 4.72 eV for Mg on Se (2+), 4.08 eV for interstitial Mg (+, spin 1/2), 6.83 eV for Mg on S (+, spin 1/2) and 7.04 eV for Mg on Se (+, spin 1/2). Around the S vacancy (2+), its 6 nearest Mg (at first 2.64 to 2.71 Å away) move about 0.35 Å outwards.", "n-type limit: −0.18 eV, counted from the conduction-band bottom into the gap, and so inside the band. Only with the Fermi level there would the Mg vacancy (2−) cost nothing. In a gap this wide, the error in that edge leaves it open whether n-type doping is hindered. This is with chemical potentials, counted from the elements at 0 K, of 0.00 eV for Mg, −2.95 eV for Se and −3.35 eV for S, in equilibrium with elemental Mg, solid MgS from the Materials Project and solid MgSe from the Materials Project.", "In that growth, with the Fermi level at the conduction-band bottom, the formation energies, in the order in which the acceptors would pin it, are 0.36 eV for the Mg vacancy (2−), 2.95 eV for the S vacancy (2−), 6.26 eV for S on Mg (4−), 6.48 eV for Se on Mg (4−), 6.79 eV for Mg on S (4−), 6.85 eV for Mg on Se (4−), 5.71 eV for Mg on Se (3−, spin 1/2), 5.71 eV for Mg on S (3−, spin 1/2), 6.41 eV for Se on Mg (3−, spin 1/2), 6.43 eV for S on Mg (3−, spin 1/2), 4.90 eV for Mg on S (2−), 5.03 eV for Mg on Se (2−), 5.17 eV for S on Mg (2−), 5.30 eV for interstitial S (2−), 5.32 eV for Se on Mg (2−), 5.88 eV for interstitial Se (2−), 4.00 eV for Mg on S (−, spin 1/2), 4.09 eV for Mg on Se (−, spin 1/2), 5.62 eV for interstitial S (−, spin 1/2), 6.03 eV for interstitial Se (−, spin 1/2), 6.88 eV for Se on Mg (−, spin 1/2) and 7.00 eV for S on Mg (−, spin 1/2). Where a defect costs more at a greater charge, by these energies it never takes that charge with the Fermi level in the gap. Around the Mg vacancy (2−), its 4 nearest Se (at first 2.70 Å away) move about 0.05 Å outwards, and its 2 nearest S (at first 2.71 Å away) move about 0.2 Å outwards.", "HSE06 often falls short in a gap this wide. DD-RSH-CAM, a hybrid whose exact exchange follows the crystal's screening in r²SCAN, puts the band edges 3.1 eV apart, by our DFT code and without spin–orbit coupling. With its edges in place of HSE06's, the same defects would give a p-type limit of 0.16 eV and an n-type limit of 0.03 eV. In our tests on four oxides and nitrides, published n-type limits lay within about 0.2 eV of DD-RSH-CAM's, and three p-type ones between the two hybrids'.", "S on Mg (4+), S on Mg (3+), Se on Mg (4+) and Se on Mg (3+) are left out, since each doesn't hold that charge here, and takes electrons from the valence band or from distant atoms. The S vacancy (−), the Se vacancy (2−) and the Se vacancy (−) are left out, since each doesn't hold that charge here, and gives electrons to the conduction band or to distant atoms. Whether a defect holds a charge was tested only in PBEsol or r²SCAN, so a state that is left out might be held with the Fermi level between r²SCAN's band edge and HSE06's. The p-type limit lies beyond r²SCAN's own band edge, so such a state could pin the Fermi level sooner. A hole or an electron in a wide orbital that is made of a band's own states is taken to move with that band's edge from r²SCAN to HSE06. The formation energies above include that change, which is −0.20 eV for Mg on S (4−)."]}, "run_times": {"this_property": ["Our DFT code, r²SCAN single point (10 atoms, 48 k-points): 8 s on 4 vCPUs (AMD EPYC).", "Our DFT code, HSE06 single point with band energies (10 atoms, 64 k-points, bands at 1 k-point): 61 s on 16 vCPUs (AMD EPYC).", "Our DFT code, r²SCAN single point with band energies (10 atoms, 144 k-points, bands at 4 k-points): 11 s on 4 vCPUs (AMD EPYC).", "Our DFT code, r²SCAN DFPT Γ-point phonons, permittivity and Born charges with their ground state (10 atoms, 80 k-points, further k-points of its own for the field's response): 34 s on 16 vCPUs (AMD EPYC).", "pydefect, finite-size charge corrections, 152 runs: 2 to 3 s each on 4 vCPUs, summing to 5.6 min.", "Our DFT code, r²SCAN DFPT permittivity and Born charges with their ground state (10 atoms, 80 k-points, further k-points of its own for the field's response): 18 s on 16 vCPUs (AMD EPYC).", "Our DFT code, RPA@r²SCAN dielectric matrix at one q-point with its ground state (10 atoms, 9 k-points, 830 empty bands, 150 eV screening cutoff): 24 s on 16 vCPUs (AMD EPYC).", "Our DFT code, DD-RSH-CAM single point (10 atoms, 64 k-points): 58 s on 16 vCPUs (AMD EPYC).", "Our DFT code, DD-RSH-CAM's screened stand-in single point with band energies (10 atoms, 64 k-points, bands at 1 k-point): 81 s on 16 vCPUs (AMD EPYC).", "Its runs, timed or not, include those on the perfect crystal, and any on an element, but not those behind its hull of competing phases."]}}